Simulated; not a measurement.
{"formula": "Cs2TiGe3O9", "space_group": "P6_3/m", "property": "effective masses", "method": {"name": "r²SCAN without spin–orbit coupling or phonons, as the bare bands' conductivity masses, averaged over each edge's carriers at 300 K", "program": "The DFT code and BoltzTraP2 26.3.1", "known_error": "We have no test on bands as narrow as its holes', whose masses depend strongly on the functional, and whose real carriers often hop as small polarons, while in our tests the electrons' masses of 12 semiconductors were 8% off HSE06's."}, "notes": ["A carrier's mass is the harmonic mean over directions.", "The distance to the next band is the least at one k-point, among the states within 0.1 eV of the edge.", "The remaining notes are on the crystal's structure and ground state.", "In a wide-gap oxide of Ti, V, Nb, Ta, Mo or W, the gap in r²SCAN is typically 0 to 15% below the measured edge of absorption, by our tests."], "values": {"electron_mass_mₑ": 1.9, "electron_masses_by_direction_mₑ": {"in the ab plane": 8.4, "along c": 0.75}, "electron_density_of_states_mass_mₑ": 2.8, "effective_density_of_conduction_states_at_300_K_per_cm3": 1.2e+20, "conduction_bottom_at": "Γ", "distance_to_the_next_conduction_band_eV": 0.04, "hole_mass_mₑ": 4.6, "hole_masses_by_direction_mₑ": {"in the ab plane": 11, "along c": 2.1}, "hole_density_of_states_mass_mₑ": 10, "effective_density_of_valence_states_at_300_K_per_cm3": 8e+20, "valence_top_at": "M", "distance_to_the_next_valence_band_eV": 0.0}, "structure": {"cell": {"a": 7.219, "c": 10.425}, "sites": [["Cs", "4f", "1/3", "2/3", 0.0573], ["Ti", "2b", 0, 0, 0], ["Ge", "6h", 0.3694, 0.1398, 0.25], ["O", "6h", 0.4948, 0.4226, 0.25], ["O", "12i", 0.0339, 0.7962, 0.6077]], "relaxed_in": "r²SCAN", "starting_structure": "a measured one from the Crystallography Open Database"}, "ground_state": {"method": "r²SCAN", "program": "dft", "energy_above_hull_meV_per_atom": 0, "magnetic_order": "none"}, "run_times": {"this_property": ["r²SCAN single point with band energies, 5 runs (30 atoms, 48 k-points): from 12 s (bands at 24 k-points) to 61 s (bands at 320 k-points) on 16 vCPUs (AMD EPYC), summing to 3.5 min.", "BoltzTraP2, band interpolation and Boltzmann transport (30 atoms, 15 bands, 382 irreducible k-points): 6 s on 4 vCPUs (AMD EPYC).", "Together these used 56 vCPU-minutes."]}}